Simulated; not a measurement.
{"material": "ZrNBr on PtSSe", "family": "stacked monolayers of unlike semiconductors", "design": {"first": "PtSSe", "second": "ZrNBr"}, "what": "The band offsets of one monolayer on another. The barrier for an electron is the second sheet's conduction edge less the first's, and for a hole the first's valence edge less the second's. Where a sheet's two faces are of different elements, the one named last faces the other sheet. A polar sheet's free structure may be given either way up. No sheet's stability was tested. Structures are Cartesian, in Å.", "method": "Each free sheet is relaxed in r²SCAN+rVV10 within its structure type, after a rough relaxation in PBEsol. Its band edges against the vacuum are HSE06's, with r²SCAN's shift by spin–orbit coupling. A slightly strained common cell, relaxed in r²SCAN+rVV10, adds the dipole that joining makes. It stands for a twisted or incommensurate stack, on which the spacing and binding depend. The sheets' mixing of states and screening of each other are left out, as are excitons, and an alloy is one ordered cell. All is in VASP, without spin polarisation.", "check_against_measurements": {"summary": "No barrier for electrons was scored against a measurement in this family. Five between dichalcogenides of Mo, W or Pt were missed by 0.07 eV on average (Baranowski 2017, Li 2021, Catanzaro 2023, Zhao 2024, Zhang 2025). The one that was found for another sheet, from MoS₂ into BN, is converted from two measurements for holes that disagree (Xing 2020, Huberich 2026), and the calculation is 1.3 eV under their mean. The barrier for holes failed its check, mostly through doubtful measurements that it missed by up to 2.8 eV, as from WSe₂ into SnS₂ (Zribi 2019). It was 0.4 to 0.5 eV too small into BN from three dichalcogenides (Ulstrup 2019, Sushko 2020, Magorrian 2022), and 0.4 too large from MoSe₂ into PbI₂ (Xiao 2020). From WS₂ into GaS it is 0.97 eV, against 0.58 for stoichiometric GaS and 0.92 for a sulphur-poor film (Lu 2021). The least change below is a guess from those misses. No binding energy was checked.", "properties": {"barrier for electrons": {"bar": "unchecked", "least_change_taken_as_resolved": "0.6 eV"}}, "failed": {"barrier for holes": "an error in a change of 1.12 eV, against a bar of 0.35 and 1.07 for predicting no change, mostly through three doubtful measurements among nine"}}, "caution": "Some of these results are doubtful; see the notes after them.", "first": {"name": "PtSSe", "formula": "PtSeS", "structure_type": "octahedra, like CdI₂", "edges_against_the_facing_vacuum_eV": {"r2SCAN": {"valence": -5.9, "conduction": -4.115}, "HSE06": {"valence": -6.179, "conduction": -3.911}, "HSE06_with_spin_orbit_shift": {"valence": -6.042, "conduction": -3.931}}, "edges_in_this_cell's_zone": ["Γ", "0.45 Å⁻¹ from Γ"], "gap_eV": 2.111, "least_direct_gap_eV": 2.29, "vacuum_rise_from_far_to_facing_side_eV": -0.744, "before_relaxing": {"symbols": ["S", "Pt", "Se"], "cell": [[3.4463, 0.0, 0.0], [-1.72315, 2.984583, 0.0], [0.0, 0.0, 16.970596]], "positions": [[-0.0, 1.989722, 7.0], [0.0, 0.0, 8.359818], [1.72315, 0.994861, 9.970596]]}, "relaxed": {"symbols": ["S", "Pt", "Se"], "cell": [[3.606292, 0.0, 0.0], [-1.803146, 3.12314, 0.0], [0.0, 0.0, 16.576884]], "positions": [[-0.0, 2.082093, 7.0], [-0.0, 0.0, 8.224162], [1.803146, 1.041047, 9.576884]]}}, "second": {"name": "ZrNBr", "formula": "ZrNBr", "structure_type": "like β-ZrNCl", "edges_against_the_facing_vacuum_eV": {"r2SCAN": {"valence": -6.582, "conduction": -4.626}, "HSE06": {"valence": -6.989, "conduction": -4.391}, "HSE06_with_spin_orbit_shift": {"valence": -6.968, "conduction": -4.389}}, "edges_in_this_cell's_zone": ["0.15 Å⁻¹ from Γ", "K"], "gap_eV": 2.579, "least_direct_gap_eV": 3.064, "vacuum_rise_from_far_to_facing_side_eV": -0.0, "before_relaxing": {"symbols": ["Br", "Zr", "N", "N", "Zr", "Br"], "cell": [[3.62, 0.0, 0.0], [-1.81, 3.135012, 0.0], [0.0, 0.0, 20.678366]], "positions": [[1.81, 1.045004, 7.0], [0.0, 0.0, 9.039183], [-0.0, 2.090008, 9.489183], [0.0, 0.0, 11.189183], [-0.0, 2.090008, 11.639183], [1.81, 1.045004, 13.678366]]}, "relaxed": {"symbols": ["Br", "Zr", "N", "N", "Zr", "Br"], "cell": [[3.643729, 0.0, 0.0], [-1.821864, 3.155562, 0.0], [0.0, 0.0, 20.557215]], "positions": [[1.821864, 1.051854, 7.0], [0.0, -0.0, 8.977796], [0.0, 2.103708, 9.415787], [0.0, -0.0, 11.141428], [0.0, 2.103708, 11.579419], [1.821864, 1.051854, 13.557215]]}}, "alignment": "type II, with electrons in ZrNBr and holes in PtSSe, 1.55 eV apart", "barriers_from_first_into_second_eV": {"electron": -0.557, "hole": 1.025}, "stack": {"principal_strains": [[0.0052, 0.0052], [-0.0051, -0.0051]], "spacing_A": 3.528, "rigid_binding_meV_per_A2": 13.65, "rise_of_second_sheet_by_the_dipole_eV": -0.099, "before_relaxing": {"symbols": ["S", "Pt", "Se", "S", "Pt", "Se", "S", "Pt", "Se", "S", "Pt", "Se", "S", "Pt", "Se", "S", "Pt", "Se", "S", "Pt", "Se", "Br", "Zr", "N", "N", "Zr", "Br", "Br", "Zr", "N", "N", "Zr", "Br", "Br", "Zr", "N", "N", "Zr", "Br", "Br", "Zr", "N", "N", "Zr", "Br", "Br", "Zr", "N", "N", "Zr", "Br", "Br", "Zr", "N", "N", "Zr", "Br", "Br", "Zr", "N", "N", "Zr", "Br"], "cell": [[9.591003, 0.0, 0.0], [-4.795501, 8.306054, 0.0], [0.0, 0.0, 26.446099]], "positions": [[4.11043, 0.791053, 7.0], [6.165645, 1.186579, 8.224162], [4.795501, 2.768684, 9.576884], [3.425359, 4.35079, 7.0], [5.480573, 4.746316, 8.224162], [4.11043, 6.328422, 9.576884], [0.685072, 1.977632, 7.0], [2.740287, 2.373158, 8.224162], [1.370143, 3.955264, 9.576884], [2.740287, 7.910527, 7.0], [0.0, 0.0, 8.224162], [8.22086, 1.582105, 9.576884], [0.0, 5.537369, 7.0], [2.055215, 5.932895, 8.224162], [0.685071, 7.515001, 9.576884], [6.850717, 3.164211, 7.0], [-0.685072, 3.559737, 8.224162], [-2.055215, 5.141843, 9.576884], [-3.425358, 6.723948, 7.0], [-1.370143, 7.119474, 8.224162], [2.055215, 0.395526, 9.576884], [0.310001, 5.707369, 19.446099], [1.680143, 7.289474, 17.468303], [2.365215, 5.311843, 17.030312], [1.680143, 7.289474, 15.304671], [2.365215, 5.311843, 14.86668], [0.310001, 5.707369, 12.888884], [3.050287, 3.334211, 19.446099], [4.42043, 4.916316, 17.468303], [5.105502, 2.938685, 17.030312], [4.42043, 4.916316, 15.304671], [5.105502, 2.938685, 14.86668], [3.050287, 3.334211, 12.888884], [5.790574, 0.961053, 19.446099], [7.160717, 2.543158, 17.468303], [7.845789, 0.565526, 17.030312], [7.160717, 2.543158, 15.304671], [7.845789, 0.565526, 14.86668], [5.790574, 0.961053, 12.888884], [6.475646, 4.52079, 19.446099], [-1.745215, 6.102895, 17.468303], [-1.060143, 4.125264, 17.030312], [-1.745215, 6.102895, 15.304671], [-1.060143, 4.125264, 14.86668], [6.475646, 4.52079, 12.888884], [-0.375071, 2.147632, 19.446099], [0.995072, 3.729737, 17.468303], [1.680144, 1.752106, 17.030312], [0.995072, 3.729737, 15.304671], [1.680144, 1.752106, 14.86668], [-0.375071, 2.147632, 12.888884], [-2.430286, 8.080527, 19.446099], [3.735358, 1.356579, 17.468303], [-0.375071, 7.685001, 17.030312], [3.735358, 1.356579, 15.304671], [-0.375071, 7.685001, 14.86668], [-2.430286, 8.080527, 12.888884], [3.735359, 6.893948, 19.446099], [0.31, 0.17, 17.468303], [5.790574, 6.498422, 17.030312], [0.31, 0.17, 15.304671], [5.790574, 6.498422, 14.86668], [3.735359, 6.893948, 12.888884]]}, "relaxed": {"symbols": ["S", "Pt", "Se", "S", "Pt", "Se", "S", "Pt", "Se", "S", "Pt", "Se", "S", "Pt", "Se", "S", "Pt", "Se", "S", "Pt", "Se", "Br", "Zr", "N", "N", "Zr", "Br", "Br", "Zr", "N", "N", "Zr", "Br", "Br", "Zr", "N", "N", "Zr", "Br", "Br", "Zr", "N", "N", "Zr", "Br", "Br", "Zr", "N", "N", "Zr", "Br", "Br", "Zr", "N", "N", "Zr", "Br", "Br", "Zr", "N", "N", "Zr", "Br"], "cell": [[9.591003, 0.0, 0.0], [-4.795501, 8.306054, 0.0], [0.0, 0.0, 26.664588]], "positions": [[4.110273, 0.790655, 7.0], [6.164756, 1.186388, 8.2166], [4.796972, 2.768564, 9.560846], [3.424432, 4.352088, 7.000942], [5.481972, 4.745397, 8.215772], [4.113652, 6.324085, 9.550764], [0.685767, 1.977774, 7.003079], [2.740566, 2.374774, 8.216645], [1.369179, 3.954844, 9.562836], [2.738998, 7.910657, 7.002705], [-0.00101, 0.000158, 8.215395], [8.215671, 1.579593, 9.556444], [-0.000185, 5.537076, 7.004747], [2.054391, 5.932795, 8.218367], [0.684832, 7.516151, 9.561577], [6.8527, 3.164308, 7.000314], [-0.684416, 3.559648, 8.218526], [-2.051979, 5.144239, 9.558374], [-3.425682, 6.723677, 7.002415], [-1.369902, 7.119837, 8.216994], [2.053294, 0.400516, 9.550875], [0.310431, 5.707729, 19.662638], [1.680763, 7.289323, 17.683632], [2.366403, 5.311653, 17.239789], [1.678845, 7.289275, 15.509804], [2.365552, 5.312217, 15.069276], [0.309104, 5.706617, 13.080271], [3.050159, 3.334191, 19.664588], [4.420296, 4.914139, 17.684065], [5.105029, 2.938107, 17.239491], [4.419914, 4.914893, 15.509477], [5.105387, 2.938966, 15.065913], [3.050677, 3.334039, 13.080085], [5.790753, 0.961302, 19.663465], [7.160098, 2.543672, 17.682849], [7.845941, 0.565336, 17.239088], [7.160418, 2.543894, 15.50875], [7.845822, 0.565128, 15.06889], [5.791452, 0.963153, 13.079329], [6.475284, 4.520847, 19.663479], [-1.745558, 6.102792, 17.683167], [-1.060239, 4.124638, 17.240138], [-1.744571, 6.101152, 15.510503], [-1.059389, 4.124634, 15.069602], [6.470263, 4.517761, 13.084959], [-0.374823, 2.147536, 19.662582], [0.995055, 3.730028, 17.68371], [1.680546, 1.752435, 17.239626], [0.995692, 3.731108, 15.510306], [1.680596, 1.752703, 15.069385], [-0.370034, 2.149581, 13.086993], [-2.430232, 8.080849, 19.663376], [3.735488, 1.356502, 17.683377], [-0.375446, 7.685136, 17.239763], [3.735985, 1.357392, 15.508872], [-0.37527, 7.68468, 15.06935], [-2.427814, 8.07458, 13.09423], [3.735538, 6.893809, 19.662761], [0.310349, 0.169959, 17.683662], [5.789642, 6.498205, 17.239641], [0.310846, 0.170734, 15.510213], [5.789922, 6.497935, 15.070663], [3.731911, 6.89975, 13.094696]]}}, "notes_on_the_results": {"warnings": ["One barrier is too near zero for this method to settle the type of alignment."]}, "run_times": ["r²SCAN+rVV10 relaxation of a free sheet in VASP, on 9×9 k-points, 2 runs (3 to 6 atoms): 334 to 498 s each on 16 vCPUs (Intel Xeon).", "r²SCAN and HSE06 bands of a free sheet in VASP, on 18×18 k-points, 2 runs (3 to 6 atoms): 274 to 741 s each on 16 vCPUs (AMD EPYC, Intel Xeon).", "r²SCAN bands of a free sheet with spin–orbit coupling in VASP, on 36×36 k-points, 2 runs (3 to 6 atoms): 374 to 809 s each on 16 vCPUs (AMD EPYC, Intel Xeon).", "r²SCAN+rVV10 search for the stack's spacing in VASP, on 3×3 k-points, 2 runs (63 atoms): 2,162 to 2,434 s each on 16 vCPUs (AMD EPYC, Intel Xeon).", "r²SCAN+rVV10 relaxation of the stack in VASP, on 3×3 k-points (63 atoms): 1,665 s on 16 vCPUs (AMD EPYC).", "r²SCAN+rVV10 energy and dipole of the stack in VASP, on 3×3 k-points (63 atoms): 1,111 s on 16 vCPUs (AMD EPYC).", "r²SCAN+rVV10 energy and dipole of the stack's lower sheet in VASP, on 3×3 k-points (21 atoms): 256 s on 16 vCPUs (AMD EPYC).", "r²SCAN+rVV10 energy and dipole of the stack's upper sheet in VASP, on 3×3 k-points (42 atoms): 837 s on 16 vCPUs (AMD EPYC)."]}